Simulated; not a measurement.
{"formula": "CuRhSe2", "space_group": "P2_1/m", "property": "refractive index and optical absorption", "method": {"name": "r²SCAN by independent particles, moved to HSE06's gap, without excitons, local fields, phonons or spin–orbit coupling", "program": "dft", "known_error": "In our tests on 54 crystals with direct gaps over 1.2 eV, it missed the refractive index measured below the gap by 3% on average, while Abbe numbers were about a quarter too high, and absorption near the edge was often only half the measured."}, "notes": ["The onsets share the error of HSE06's gap. In our tests on 13 compounds of Ru, Rh or Os without moments, to which it gave under 2.3 eV, HSE06's gap was always wider than the measured one, by 0.35 eV on average.", "Coordinates of k are in the reciprocal axes of the conventional cell.", "The remaining notes are on the crystal's structure and ground state.", "r²SCAN puts Cu's and Ag's filled d levels too high, so such a compound's gap is typically 0.6 to 1.1 eV too narrow, and can close."], "structure": {"cell": {"a": 6.432, "b": 3.707, "c": 7.306, "beta": 107.27}, "sites": [["Cu", "2e", 0.1546, 0.25, 0.004], ["Rh", "2e", 0.7508, 0.25, 0.4884], ["Se", "2e", 0.134, 0.25, 0.6864], ["Se", "2e", 0.3439, 0.25, 0.3226]], "relaxed_in": "r²SCAN", "starting_structure": "a calculated one from the Alexandria database"}, "values": {"refractive_index_at_long_wavelengths": 3.75, "electronic_permittivity": 14.1, "refractive_index_at_589_nm": 4.28, "refractive_index_at_589_nm_by_polarisation": {"at 51° from a": 4.06, "at 33° from c": 4.33, "along b": 4.53}, "birefringence_at_long_wavelengths": 0.229, "birefringence_at_589_nm": 0.476, "abbe_number": null, "onset_of_direct_absorption_at_1_per_μm_eV": 1.38, "onset_above_band_gap_eV": 0.57, "onset_of_direct_absorption_at_10_per_μm_eV": 1.56, "direct_absorption_at_589_nm_per_μm": 38, "efficiency_of_an_ideal_solar_cell_0.5_μm_thick_by_direct_absorption_percent": 15.7}, "ground_state": {"method": "r²SCAN", "program": "dft", "energy_above_hull_meV_per_atom": 106, "magnetic_order": "none"}, "notes_on_the_results": {"notes": ["Every transition is moved up by 0.66 eV, which makes the least direct gap 1.38 eV, as in HSE06. The band gap in HSE06 is 0.81 eV, and without phonons nothing is absorbed between the two.", "The transition across r²SCAN's least direct gap, at a point near k = (0.24, 0.28, −0.38), is weak: its Kane energy 2|p|²/m is 0.67 eV, as a mean over polarisations. The first transition at that point whose mean Kane energy is 1 eV or more lies 2.16 eV higher.", "The polarisations' onsets lie close together: their spread, from where one reaches 1 per μm to where all do, is 0.08 eV.", "Up to 8 eV, the mean ε₂, smoothed by 0.1 eV, has a peak of 17 at 2.9 eV.", "Light of 589 nm lies above the direct gap, so the index there is the real part of a complex one, which we haven't tested and which can change fast with the wavelength. The mean index doesn't rise from 656 nm to 486, where it is 4.66 and 3.78, so it has no Abbe number.", "Sunlight (AM1.5G) offers 53.9 mA/cm² above the band gap of 0.81 eV, of which a film 500 nm thick on a mirror, with no reflection at its front, absorbs 33.3 by direct transitions. With only the radiative loss of a perfect absorber with that gap, a film's efficiency would be 15.7%. With so indirect a gap a real film also absorbs with a phonon's help, as silicon does, and could be far more efficient."]}, "run_times": {"this_property": ["HSE06 single point with band energies (8 atoms, 96 k-points, bands at 8 k-points): 23 s on 16 vCPUs (AMD EPYC).", "HSE06 single point (8 atoms, 96 k-points): 15 s on 16 vCPUs (AMD EPYC).", "r²SCAN single point with independent-particle optics (8 atoms, 200 k-points, 100-point k-mesh for the optics, 111 bands, k·p interpolation between the k-points): 55 s on 4 vCPUs (AMD EPYC).", "r²SCAN single point with independent-particle optics (8 atoms, 200 k-points, 1 k-point for the optics, 22 empty bands): 25 s on 4 vCPUs (AMD EPYC).", "Together these used 15 vCPU-minutes."]}}